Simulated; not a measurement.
{"material": "amorphous SiO₂/largely crystalline HfO₂ with an oxide layer of 50% Al and 50% Ho, at 10.9×10¹⁴ cations/cm²", "family": "thinner and thicker dipole layers between amorphous silica and largely crystalline hafnia", "design": {"dopant": "Al", "codopant": "Ho", "share": 50, "cations": 12}, "added_cations_1e14_per_cm2": {"Al": 5.44, "Ho": 5.44}, "method": "Learned potentials made this structure. NEP89 quenched the two films, and PET-MAD relaxed them, and then, with every mass set to 25 u, melted the middle of the stack at 5000 K, held it at 3200 K for 4.5 ps, cooled it to 1400 K in 9 ps and then to 100 K, and relaxed it. r²SCAN in our DFT code at 500 eV (PAW, Γ point, dipole correction) then relaxed it for up to 12 steps, towards 0.12 eV/Å. Atoms tagged 0 stayed where the potentials put them, and those tagged 2 moved as one body. The undoped stacks' and crystalline oxides' values were calculated beforehand in our DFT code, with the same PAW files. A threshold shift is the vacuum step of a blank, which is the same stack with a layer of HfO₂, less this stack's. The learned potential is poor for open 4f shells, so it melted Y in place of Ho, and only the DFT relaxation tells the two apart. There Ho is trivalent, with its 4f electrons held in the core, so their levels are left out of the gap. The blank's layer has as many cations as this one. What HSE06 adds to the blank is taken from a blank with eight. No cell was tested for whether bonds still join the silica to the hafnia.", "check_against_measurements": "At this dose the method failed its check. With La, Al and Y, mean shifts from the blank were 0.37 V off, where predicting no shift gives 0.29, though the three came out in the measured order. From the stack with no layer, which wasn't the check's zero, they were 0.20 V off. The measured values were interpolated or scaled from other doses, and the other elements and quantities are unchecked at this one. Measured with Al alone, in other stacks: +40 mV for each 10¹⁴/cm² (Suarez-Segovia et al., IEEE Electron Device Letters), and +0.12 V for 0.56 nm of its oxide (Zheng et al., IEEE Transactions on Electron Devices, 2022). No measured shift was compared for Ho.", "limits": "There is no silicon channel, gate metal or fixed charge, and the layer was put at the interface by hand. The potentials have no explicit long-range electrostatics. PET-MAD's energies favour large dipoles more than r²SCAN's do, so it probably exaggerates differences between layers. The slab's free faces can set its gap. The melt's height is fixed by an assumed volume for each oxide, which the added thickness mostly repeats.", "note": "This is one small glass. Its step scatters from glass to glass by 0.6 to 1.2 V, depending on the layer, so only the mean of many is a prediction. A state's shares are as our DFT code divides it among the atoms, and another division would give other shares.", "caution": "Some of these results are doubtful; see the notes after them.", "zero_of_the_shifts": "The blank only adds HfO₂ to HfO₂, which should shift nothing, yet its vacuum step lies 0.41 ± 0.05 V from that of the stack with no layer, for an unknown cause. So the zero of these shifts is unsure by about that much, and those from the blank were mostly more negative than the measured ones. This layer's mean shift is negative from the blank and positive from the stack with no layer, so the calculation doesn't show which way it moves a threshold.", "threshold_shift_of_all_cells_V": {"mean": -0.282, "standard_error": 0.087, "cells": 128, "mean_from_the_stack_with_no_layer": 0.128}, "r2SCAN": {"vacuum_step_hafnia_less_silica_eV": -2.211, "slab_gap_eV": 3.498, "highest_filled_state_shares": {"O": 0.95, "Si": 0.03, "Hf": 0.0, "Al": 0.0, "Ho": 0.01}, "lowest_empty_state_shares": {"O": 0.42, "Si": 0.0, "Hf": 0.58, "Al": 0.0, "Ho": 0.0}, "threshold_shift_V": 1.114, "largest_force_left_eV_per_angstrom": 0.072, "dopants": {"Al": {"effective_coordination_number": 4.23, "oxygen_bond_angstrom": 1.782, "share_of_its_oxygens_on_Si": 0.68, "share_of_its_oxygens_on_Hf": 0.27}, "Ho": {"effective_coordination_number": 5.63, "oxygen_bond_angstrom": 2.295, "share_of_its_oxygens_on_Si": 0.61, "share_of_its_oxygens_on_Hf": 0.39}}, "Si_O_Si_bridges": 35, "oxygens_on_one_Si": 27, "O_O_bonds": 0}, "structure_from_the_learned_potentials": {"cell_angstrom": [10.5, 10.5, 31.0], "elements": "O O Si O Si Si Si O O O O Si O O O O O O O Si O Si O Si O Si Si O O Si O Si O O O O O Si O O Si O Si Si O O Si O O O O Si Si O O O Si O Si O O O O O O O O Si O Si Si O O O O O Hf O O Hf Hf Hf O O Hf O O O O O Hf O O Hf Hf Hf Hf O O O O O Hf O Hf O O O Hf O O O O O O O Hf Hf Hf Hf Hf O Hf Hf O O O O O O Hf O O Hf O O O Hf O O Hf O O O O Al O O Ho Al O O O Ho Al O O O O O O O O Ho O Al O Ho Ho O O Al Ho Al", "tags": "101011100100100101101010100100100100001110111010000001001110011101100010112121111111211222211212121111211221211222221111112121111111211112211111111111111111111111111111111111", "positions_angstrom": [[3.409, 1.351, 10.284], [4.858, 1.587, 7.932], [5.234, 7.233, 9.745], [4.294, 5.002, 7.01], [0.133, 6.96, 18.502], [3.358, 3.014, 13.468], [9.353, 9.025, 14.49], [9.667, 4.363, 6.414], [8.791, 8.791, 8.558], [2.011, 3.872, 13.048], [9.619, 6.216, 8.078], [8.195, 3.984, 7.035], [4.717, 3.317, 12.568], [8.882, 0.385, 5.463], [7.023, 5.058, 6.679], [10.017, 3.369, 14.018], [2.601, 3.229, 6.199], [3.103, 1.42, 13.181], [6.939, 3.332, 10.95], [2.325, 1.642, 6.299], [5.714, 8.314, 13.07], [7.65, 1.052, 6.309], [3.484, 9.907, 18.728], [9.894, 7.629, 8.814], [5.968, 5.588, 12.131], [5.708, 5.776, 7.267], [1.197, 8.036, 6.538], [8.264, 7.167, 12.3], [0.794, 8.129, 8.136], [0.125, 5.529, 6.984], [6.436, 8.225, 10.123], [8.999, 10.402, 8.564], [2.305, 1.253, 7.902], [0.009, 5.566, 12.416], [0.942, 1.291, 5.557], [7.701, 0.554, 7.861], [5.988, 5.991, 8.855], [3.509, 1.893, 8.809], [8.408, 1.368, 12.35], [9.405, 1.736, 17.03], [0.598, 4.536, 13.511], [0.524, 9.231, 5.686], [7.844, 1.372, 16.501], [6.144, 4.022, 12.207], [6.798, 6.468, 14.745], [8.339, 3.732, 8.632], [4.533, 8.69, 12.028], [3.242, 3.494, 8.819], [4.696, 9.592, 7.375], [5.389, 7.23, 6.605], [7.774, 2.646, 6.256], [4.857, 0.524, 6.674], [4.173, 8.086, 7.283], [8.68, 5.205, 10.676], [3.883, 7.493, 8.777], [3.593, 0.827, 5.69], [8.382, 3.713, 10.227], [7.02, 2.386, 17.494], [9.404, 6.362, 11.503], [1.544, 5.079, 7.644], [6.196, 0.616, 5.776], [9.648, 2.755, 10.66], [0.798, 5.406, 14.911], [10.058, 7.393, 10.419], [0.556, 6.672, 5.918], [9.089, 0.237, 10.172], [4.282, 7.382, 11.116], [10.387, 0.167, 6.043], [2.803, 8.039, 6.422], [2.924, 4.26, 7.414], [9.721, 1.269, 11.376], [10.269, 0.291, 7.654], [4.973, 2.707, 22.325], [8.497, 0.966, 22.749], [6.103, 4.432, 23.713], [3.56, 4.232, 20.635], [1.828, 6.178, 24.69], [5.108, 6.192, 22.094], [0.457, 5.348, 18.048], [1.952, 4.367, 19.108], [5.083, 9.774, 20.005], [2.379, 1.124, 17.979], [7.524, 6.054, 21.024], [8.478, 7.787, 22.711], [9.513, 0.93, 24.468], [7.028, 2.911, 20.98], [3.822, 0.963, 20.82], [6.101, 0.931, 23.72], [8.299, 2.679, 24.814], [3.158, 7.93, 24.651], [6.991, 6.184, 23.095], [4.123, 2.158, 18.212], [0.725, 7.612, 16.9], [1.828, 9.675, 24.693], [4.047, 7.889, 22.796], [6.991, 2.681, 23.095], [1.029, 2.514, 21.403], [8.297, 6.174, 24.81], [7.714, 9.62, 21.244], [1.013, 0.513, 21.352], [10.319, 8.818, 20.845], [9.262, 7.98, 18.453], [9.515, 4.43, 24.455], [9.845, 6.374, 19.994], [4.987, 2.66, 20.154], [3.154, 0.928, 24.641], [0.076, 2.672, 23.752], [3.403, 5.24, 17.993], [6.991, 9.682, 23.098], [8.564, 4.353, 22.686], [2.714, 6.212, 22.855], [8.296, 9.676, 24.821], [0.076, 6.177, 23.754], [0.075, 9.676, 23.763], [6.1, 7.932, 23.722], [0.788, 4.425, 25.528], [4.029, 4.564, 22.752], [4.097, 0.867, 22.838], [7.92, 2.007, 19.305], [9.089, 4.642, 20.671], [4.102, 3.699, 16.905], [6.355, 8.25, 19.587], [9.513, 7.93, 24.464], [8.358, 7.819, 20.379], [3.156, 4.432, 24.64], [6.151, 0.953, 19.628], [5.697, 4.125, 18.882], [1.05, 10.225, 18.663], [8.914, 0.295, 19.279], [1.74, 2.396, 19.576], [2.727, 8.543, 17.122], [5.171, 9.69, 22.129], [0.788, 0.93, 25.537], [9.528, 0.143, 21.13], [8.493, 3.98, 18.876], [9.57, 2.359, 20.777], [0.692, 4.429, 20.812], [1.827, 2.677, 24.688], [0.787, 7.924, 25.535], [4.54, 7.795, 17.356], [1.785, 9.248, 20.342], [2.423, 10.499, 16.304], [0.147, 8.149, 13.915], [2.517, 2.688, 22.803], [2.704, 9.632, 22.83], [6.697, 6.869, 13.053], [0.489, 0.692, 12.124], [1.58, 7.582, 19.124], [9.728, 9.837, 17.304], [7.106, 4.406, 17.662], [3.611, 8.258, 20.747], [1.887, 3.123, 17.247], [3.597, 3.254, 15.035], [1.628, 10.131, 13.994], [8.457, 2.48, 13.68], [8.233, 9.459, 13.48], [7.226, 3.84, 13.511], [7.529, 10.325, 16.87], [6.882, 6.2, 17.889], [8.326, 4.523, 16.216], [10.215, 10.295, 15.123], [2.493, 8.091, 15.162], [5.19, 10.171, 11.518], [5.126, 6.335, 19.188], [7.656, 1.757, 14.987], [7.046, 4.785, 15.063], [3.101, 9.405, 12.419], [7.375, 9.574, 11.582], [10.302, 3.786, 16.474], [8.794, 8.239, 15.79], [5.816, 4.344, 16.212], [0.973, 7.175, 15.151], [6.785, 7.878, 16.574], [3.65, 0.544, 11.74]]}, "structure_after_r2SCAN": {"cell_angstrom": [10.5, 10.5, 31.0], "elements": "O O Si O Si Si Si O O O O Si O O O O O O O Si O Si O Si O Si Si O O Si O Si O O O O O Si O O Si O Si Si O O Si O O O O Si Si O O O Si O Si O O O O O O O O Si O Si Si O O O O O Hf O O Hf Hf Hf O O Hf O O O O O Hf O O Hf Hf Hf Hf O O O O O Hf O Hf O O O Hf O O O O O O O Hf Hf Hf Hf Hf O Hf Hf O O O O O O Hf O O Hf O O O Hf O O Hf O O O O Al O O Ho Al O O O Ho Al O O O O O O O O Ho O Al O Ho Ho O O Al Ho Al", "tags": "101011100100100101101010100100100100001110111010000001001110011101100010112121111111211222211212121111211221211222221111112121111111211112211111111111111111111111111111111111", "positions_angstrom": [[3.431, 1.336, 10.281], [4.858, 1.587, 7.932], [5.238, 7.218, 9.738], [4.294, 5.002, 7.01], [0.192, 6.844, 18.378], [3.402, 2.973, 13.416], [9.418, 8.96, 14.403], [9.667, 4.363, 6.414], [8.791, 8.791, 8.558], [2.069, 3.838, 12.979], [9.619, 6.216, 8.078], [8.195, 3.984, 7.035], [4.765, 3.271, 12.531], [8.882, 0.385, 5.463], [7.023, 5.058, 6.679], [10.075, 3.33, 13.954], [2.601, 3.229, 6.199], [3.135, 1.379, 13.169], [6.969, 3.303, 10.922], [2.325, 1.642, 6.299], [5.768, 8.291, 13.043], [7.65, 1.052, 6.309], [3.538, 9.795, 18.613], [9.894, 7.629, 8.814], [5.997, 5.56, 12.13], [5.708, 5.776, 7.267], [1.197, 8.036, 6.538], [8.313, 7.111, 12.32], [0.794, 8.129, 8.136], [0.125, 5.529, 6.984], [6.433, 8.218, 10.13], [8.999, 10.402, 8.564], [2.305, 1.253, 7.902], [0.085, 5.545, 12.366], [0.942, 1.291, 5.557], [7.701, 0.554, 7.861], [5.988, 5.991, 8.855], [3.509, 1.893, 8.809], [8.446, 1.336, 12.309], [9.456, 1.65, 16.962], [0.656, 4.495, 13.443], [0.524, 9.231, 5.686], [7.911, 1.279, 16.401], [6.184, 3.995, 12.177], [6.838, 6.438, 14.739], [8.339, 3.732, 8.632], [4.582, 8.662, 12.009], [3.242, 3.494, 8.819], [4.696, 9.592, 7.375], [5.389, 7.23, 6.605], [7.774, 2.646, 6.256], [4.857, 0.524, 6.674], [4.173, 8.086, 7.283], [8.713, 5.173, 10.687], [3.883, 7.493, 8.777], [3.593, 0.827, 5.69], [8.418, 3.689, 10.217], [7.057, 2.275, 17.395], [9.446, 6.337, 11.491], [1.544, 5.079, 7.644], [6.196, 0.616, 5.776], [9.686, 2.73, 10.638], [0.855, 5.342, 14.854], [10.072, 7.388, 10.414], [0.556, 6.672, 5.918], [9.108, 0.218, 10.166], [4.306, 7.341, 11.12], [10.387, 0.167, 6.043], [2.803, 8.039, 6.422], [2.924, 4.26, 7.414], [9.768, 1.24, 11.354], [10.269, 0.291, 7.654], [5.057, 2.53, 22.205], [8.579, 0.805, 22.628], [6.182, 4.258, 23.586], [3.615, 4.055, 20.545], [1.907, 6.004, 24.563], [5.182, 6.021, 21.961], [0.517, 5.239, 17.914], [1.997, 4.237, 18.997], [5.142, 9.631, 19.875], [2.43, 1.012, 17.886], [7.59, 5.897, 20.906], [8.558, 7.614, 22.589], [9.592, 0.755, 24.341], [7.108, 2.768, 20.859], [3.891, 0.79, 20.702], [6.18, 0.757, 23.593], [8.378, 2.505, 24.688], [3.236, 7.756, 24.524], [7.07, 6.01, 22.968], [4.18, 2.035, 18.116], [0.793, 7.528, 16.809], [1.907, 9.501, 24.566], [4.128, 7.711, 22.666], [7.07, 2.506, 22.968], [1.086, 2.374, 21.302], [8.376, 6.0, 24.683], [7.796, 9.457, 21.133], [1.075, 0.375, 21.278], [10.392, 8.666, 20.738], [9.316, 7.863, 18.327], [9.594, 4.256, 24.328], [9.895, 6.229, 19.854], [5.05, 2.524, 20.034], [3.232, 0.754, 24.514], [0.155, 2.498, 23.625], [3.471, 5.133, 17.943], [7.07, 9.508, 22.971], [8.646, 4.187, 22.566], [2.788, 6.039, 22.734], [8.376, 9.502, 24.694], [0.154, 6.003, 23.627], [0.154, 9.501, 23.636], [6.18, 7.757, 23.595], [0.867, 4.251, 25.401], [4.108, 4.386, 22.63], [4.176, 0.696, 22.714], [7.985, 1.852, 19.179], [9.155, 4.486, 20.551], [4.188, 3.61, 16.84], [6.44, 8.13, 19.445], [9.592, 7.756, 24.337], [8.418, 7.659, 20.243], [3.234, 4.257, 24.513], [6.216, 0.808, 19.517], [5.752, 4.002, 18.786], [1.106, 10.11, 18.588], [8.985, 0.144, 19.163], [1.82, 2.258, 19.499], [2.804, 8.432, 17.034], [5.251, 9.515, 22.004], [0.867, 0.756, 25.41], [9.6, -0.01, 21.004], [8.562, 3.838, 18.767], [9.635, 2.206, 20.66], [0.749, 4.287, 20.702], [1.906, 2.503, 24.561], [0.866, 7.75, 25.408], [4.618, 7.684, 17.3], [1.852, 9.111, 20.25], [2.457, 10.4, 16.206], [0.225, 8.104, 13.83], [2.604, 2.509, 22.687], [2.77, 9.448, 22.698], [6.737, 6.842, 13.04], [0.533, 0.66, 12.103], [1.63, 7.457, 19.029], [9.806, 9.735, 17.209], [7.18, 4.282, 17.581], [3.698, 8.097, 20.612], [1.925, 3.015, 17.183], [3.633, 3.227, 14.98], [1.689, 10.065, 13.968], [8.506, 2.454, 13.623], [8.301, 9.423, 13.407], [7.281, 3.811, 13.467], [7.618, 10.23, 16.777], [6.965, 6.076, 17.835], [8.393, 4.434, 16.139], [10.273, 10.225, 15.06], [2.557, 8.011, 15.081], [5.229, 10.162, 11.522], [5.2, 6.218, 19.081], [7.706, 1.69, 14.902], [7.108, 4.752, 15.011], [3.144, 9.37, 12.393], [7.395, 9.575, 11.543], [10.364, 3.701, 16.363], [8.88, 8.152, 15.699], [5.884, 4.265, 16.139], [1.03, 7.11, 15.059], [6.913, 7.788, 16.573], [3.677, 0.513, 11.724]]}, "notes_on_the_results": {"known_limit": "Where our DFT code holds a lanthanide's 4f shell in the core, it uses pslibrary's PAW files with an added f projector. That projector was set by agreement with VASP, so a repeat in VASP isn't wholly independent. "}, "run_times": ["melt and quench of 2 cells with the learned potential PET-MAD, 64 runs (174 atoms): 2,247 to 5,195 s each on 4 vCPUs (AMD EPYC, Intel Xeon).", "r²SCAN relaxation in our DFT code, 128 runs (174 atoms): 154 to 872 s each on 16 vCPUs (AMD EPYC, Intel Xeon).", "HSE06 single point in our DFT code, 4 runs (174 atoms): 819 to 1,365 s each on 16 vCPUs (AMD EPYC, Intel Xeon)."]}